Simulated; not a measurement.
{"formula": "AgIn(SO4)2", "space_group": "C2/m", "property": "band gap under pressure", "method": {"name": "r²SCAN, from cells of slightly less and more volume with the shape and atoms relaxed, at 0 K", "program": "dft", "known_error": "In our tests of r²SCAN on nine mostly stiff crystals without moments, the gap's dE/d ln V was on average 1.0 eV from the measured one and its dE/dP 7 meV per GPa, though a soft crystal's error per GPa can be many times that."}, "notes": ["The remaining notes are on the crystal's structure and ground state.", "r²SCAN puts Cu's and Ag's filled d levels too high, so such a compound's gap is typically 0.8 to 1.5 eV too narrow, and can close."], "caution": "Some of these results are doubtful; see the notes after them.", "values": {"gap_slope_with_pressure_meV_per_GPa": null, "gap_slope_with_log_volume_eV": null, "least_direct_gap_slope_with_log_volume_eV": null, "hydrostatic_bulk_modulus_GPa": 30.8}, "structure": {"cell": {"a": 8.226, "b": 5.336, "c": 7.407, "beta": 89.82}, "sites": [["Ag", "2a", 0, 0, 0], ["In", "2c", 0, 0, 0.5], ["S", "4i", 0.359, 0, 0.2761], ["O", "4i", 0.2519, 0, 0.4375], ["O", "4i", 0.2747, 0, 0.1057], ["O", "8j", 0.0336, 0.2733, 0.711]], "relaxed_in": "r²SCAN", "starting_structure": "a calculated one, made by putting other elements into a structure from the Materials Project or the Crystallography Open Database and relaxing it with the learned potential PET-OMat"}, "ground_state": {"method": "r²SCAN", "program": "dft", "energy_above_hull_meV_per_atom": 4, "band_gap_eV": 2.9, "magnetic_order": "none"}, "notes_on_the_results": {"notes": ["With 2% less and more volume (steps of 0.02 in ln V), and the shape and atoms relaxed, the pressure changes by +0.68 and −0.55 GPa, which is a bulk modulus of 30.8 GPa. Each 1% of volume changes a by 0.40%, b by 0.05% and c by 0.55%, and the angles too.", "The r²SCAN gap changes by +28 meV when squeezed and by −16 meV when stretched. Those make no single slope. The squeezed side alone gives a dE/d ln V of −1.41 eV and the stretched side −0.80, and neither counts as a result.", "The least direct gap changes by −83 meV when squeezed and by 0 meV when stretched. Those make no single slope. The squeezed side alone gives a dE/d ln V of 4.16 eV and the stretched side −0.01, and neither counts as a result."]}, "run_times": {"this_property": ["r²SCAN relaxation in a fixed cell, 9 runs (12 atoms, 240 k-points): from 10 s (2 steps) to 26 s (6 steps) on 16 vCPUs (AMD EPYC), summing to 2.8 min.", "r²SCAN single point with band energies, 3 runs (12 atoms): from 11 s (64 k-points, bands at 55 k-points) to 11 s (63 k-points, bands at 54 k-points) on 4 vCPUs (AMD EPYC), summing to 33 s.", "Together these used 46 vCPU-minutes."]}}